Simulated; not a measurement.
{"series": "The residual resistivity of metals with As on sites of the host, about 3 for each 100 of all the crystal's sites", "what_changes": "the host", "about": "These values are gathered from the members' own records, and the series may have further members that aren't given here. A pair of members is compared in the methods that have both. The methods disagree on it if two put it in opposite orders, each by more than any stated margin, and it's otherwise too close to tell if one is within that margin. Signs are counted likewise. A percentage is null where the mean size is within the margin. Agreement between methods doesn't show that they're right.", "quantities": [{"quantity": "the residual resistivity, in µΩ·cm", "methods_and_checks": ["The Kubo–Greenwood formula on plane-wave DFT in VASP, with our own extrapolation from an added scattering rate η to none, in three random supercells of about 200 sites, with their atoms at rest after relaxations by a learned potential and then PBEsol. The cells' scatter leaves a value unsure by several per cent or more, in all the methods alike, so close members' order is unsure. We didn't calculate whether a crystal would hold so much disorder. We compared about 680 of our results with about 3 defects for each 100 sites, in PBEsol, with the dilute limit by another method and program, which they needn't match exactly. In hosts with ample carriers, about 530 defects with no spin gave a median of 0.99 times that limit, with four fifths between 0.78 and 1.22 times, and all between 0.3 and 2.5. Another 70 weak scatterers, whose limit is under 5 µΩ·cm, gave 0.8 to 2.3 times, and 34 that were run with spin 0.2 to 1.9. In semimetals and other hosts with few carriers, 46 gave 0.1 to 3.3 times. That leaves out the cases that we call unresolved and ten whose guests lay in another place, and no larger amount was compared. The functionals share these errors, so their spread is no bound on them. This method narrowly passed its lab check on crystals. r²SCAN (or PBEsol, for three with moments) was off by a factor of 1.32 on average, where our limit for passing is 1.35, against the measured residual resistivities of 21 crystals with 2 to 26% of vacancies or solutes. It gave 0.6 to 1.3 times the measured value, but 3.5 times for one nitride whose perfect crystal is unstable. It put in the right order all ten pairs that differ only in amount, and whose measured values differ by over 20%. None had interstitials or exchanged atoms, and none was of NiAl, TiN, Ru, Mo, Rh or Ir."], "members": [{"member": "Cu (fcc), with 2.9 for each 100 of all its sites", "r²SCAN": 15.2, "PBEsol": 14.7, "LDA": 14.8}, {"member": "Al (fcc), with 2.9 for each 100 of all its sites", "r²SCAN": 5.3, "PBEsol": 4.7, "LDA": 4.5}, {"member": "Ir (fcc), with 2.9 for each 100 of all its sites", "note": "Spin–orbit coupling, which these values lack, raised the resistivity of a lone defect of their sort by 16% in our other runs.", "r²SCAN": 14.4, "PBEsol": 14.5, "LDA": 14.4}, {"member": "Mo (bcc), with 3.0 for each 100 of all its sites", "r²SCAN": 24.5, "PBEsol": 23.6, "LDA": 23.3}, {"member": "Rh (fcc), with 2.9 for each 100 of all its sites", "r²SCAN": 11.2, "PBEsol": 11.5, "LDA": 11.5}, {"member": "Ru (hcp), with 3.1 for each 100 of all its sites", "r²SCAN": 26.4, "PBEsol": 26.6, "LDA": 26.2}, {"member": "W (bcc), with 3.0 for each 100 of all its sites", "note": "Spin–orbit coupling, which these values lack, raised the resistivity of a lone defect of their sort by 44% in our other runs.", "r²SCAN": 33.1, "PBEsol": 30.6, "LDA": 29.3}], "agreement": {"margin": 2.0, "all methods": {"on_each_member's_sign": {"agree": 7, "disagree": 0}, "on_each_pair's_order": {"agree": 19, "disagree": 0, "too_close_to_tell": 2}}, "PBEsol against r²SCAN": {"on_each_member's_sign": {"agree": 7, "disagree": 0}, "on_each_pair's_order": {"agree": 19, "disagree": 0, "too_close_to_tell": 2}, "mean_difference": -0.557, "mean_absolute_difference_as_percent_of_the_mean_size": 3.9, "mean_absolute_difference_in_changes_between_members_as_percent_of_their_mean_size": 9.1}, "LDA against r²SCAN": {"on_each_member's_sign": {"agree": 7, "disagree": 0}, "on_each_pair's_order": {"agree": 19, "disagree": 0, "too_close_to_tell": 2}, "mean_difference": -0.871, "mean_absolute_difference_as_percent_of_the_mean_size": 5.1, "mean_absolute_difference_in_changes_between_members_as_percent_of_their_mean_size": 12.3}}}]}